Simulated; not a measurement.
{"formula": "SrEu2UO6", "space_group": "P2_1/c", "property": "Mössbauer parameters", "of": {"nucleus": "151Eu"}, "method": {"name": "r²SCAN", "program": "dft", "known_error": "In our tests its isomer shifts missed 26 measured ones by 1.3 mm/s on average, of a range of 14."}, "notes": ["The parameters are for atoms at rest. Velocities are for the γ ray of 21.54 keV. The coupling is eQVzz, for the ground level's tabulated quadrupole moment Q of +903 mb (Stone, IAEA, INDC(NDS)-0833, 2021).", "The isomer shift is against EuF₃, from the density at the nucleus by a straight line that is fitted to the measured shifts of 26 sites. It spreads the shifts of Eu(II) about half as widely again as they are measured. For Eu(III) it has held only in oxides and a fluoride. Beside Cl and Br, r²SCAN left that ion partly divalent, and its shift 4 mm/s too low. We haven't compared this nucleus's calculated couplings with measured ones.", "Spin–orbit coupling is left out, which can move the gradients at and beside Eu and U. In our tests it moved some heavy elements' by next to nothing, and Bi's in Bi₂Se₃ by over half.", "The gradients are those of the magnetic state, whose order, uneven filling of the orbitals or slight distortion can give a site a gradient or an asymmetry that the structure's symmetry forbids.", "In a metal, Eu that is really trivalent or of intermediate valence can come out too nearly divalent, with a shift that is several mm/s too low.", "The remaining notes are on the crystal's structure and ground state.", "r²SCAN can make the volume of a compound of divalent Eu 5% too small. It also binds trivalent Eu too weakly, by about 0.6 eV for each Eu atom beyond its usual error, in our test against measurement.", "A partly filled 5f shell has several states in r²SCAN, and a calculation can end in one that is up to 0.1 eV per atom above the lowest, with another gap and another ranking of the magnetic orders.", "The ground state's moments on uranium are the spins alone, without the orbital moments that spin–orbit coupling brings. The real moments on uranium, and their order, may be quite different, or they may vanish.", "r²SCAN can give a metal moments that are too large, or that the real one lacks, and can choose the wrong order."], "caution": "The crystal's structure or ground state is in some doubt; see the notes after the results.", "structure": {"cell": {"a": 5.921, "b": 6.203, "c": 10.386, "beta": 123.88}, "sites": [["Sr", "2a", 0, 0, 0], ["Eu", "4e", 0.222, 0.0466, 0.7321], ["U", "2d", 0.5, 0, 0.5], ["O", "4e", 0.1527, 0.1618, 0.4587], ["O", "4e", 0.231, 0.7202, 0.4015], ["O", "4e", 0.4097, 0.0895, 0.2737]], "relaxed_in": "r²SCAN", "starting_structure": "a guess, made by putting other elements into another crystal's structure, and relaxing or resizing it with learned potentials"}, "values": {"sites": {"Eu": {"isomer_shift_mm_per_s": -6.2, "quadrupole_coupling_mm_per_s": null}}}, "ground_state": {"method": "r²SCAN", "program": "dft", "energy_above_hull_meV_per_atom": 36, "magnetic_order": "ferromagnetic", "kind_of_order_is_decided_in_this_method": false}, "notes_on_the_results": {"notes": ["At Eu the calculation gives a quadrupole coupling eQVzz of −21.92 mm/s, from Vzz = −17.4 at 46° to its shortest bond (to O) and η = 0.78, with Vzz in 10²¹ V/m².", "No quadrupole coupling is given as a value, since the f shell isn't half full, and this calculation can't be relied on for which of its orbitals are filled.", "No hyperfine field is given, since in our tests at Eu and Gd its contact part was 3 to 8 times the whole measured field.", "The remaining notes are on the crystal's structure and ground state.", "Its Eu has a moment of about 6 μB, which marks it as trivalent, or nearly so. The real trivalent ion has no moment in its ground state, since its orbital moment, which is left out here, cancels its spin. r²SCAN also puts its one empty majority-spin 4f level at or just above the Fermi level, which closes any real gap or makes it far too narrow.", "The magnetic order is undecided, since the lowest states are too close to rank with confidence.", "r²SCAN puts europium's filled 4f states too high, which often closes a gap, and then makes its magnetic order unreliable. In that functional the crystal's electrons nearly fill whole bands, so the real one may well be a semiconductor. r²SCAN puts the filled 5f levels of uranium too high and the empty ones too low, which can close a gap, and then makes its magnetic order unreliable. Such salts are usually insulators, so the real crystal may well have a gap."]}, "run_times": {"this_property": ["r²SCAN single point with electric field gradients, 2 runs (20 atoms, spin-polarised): 4.2 min (640 k-points) and 5.1 min (294 k-points) on 16 vCPUs."]}}